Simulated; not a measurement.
{"series": "recombinative desorption, as the site changes (reaction: H* + H* → H₂(g); crystal: Si; face: (001)-2×1; cover of the other sites: H; strain: strained by +1.5% in its plane)", "what_changes": "the site", "about": "These values are gathered from the members' own records, and the series may have further members that aren't given here. A pair of members is compared in the methods that have both. The methods disagree on it if two put it in opposite orders, each by more than any stated margin, and it's otherwise too close to tell if one is within that margin. Signs are counted likewise. A percentage is null where the mean size is within the margin. Agreement between methods doesn't show that they're right.", "quantities": [{"quantity": "the barrier from the lowest earlier minimum on the surface to the saddle, in eV", "methods_and_checks": [{"for": ["at neighbouring atoms of two dimers in one row (Si–H and Si–H)"], "about": "Plane-wave PAW DFT on slabs in the DFT code, with no zero-point terms. A learned potential proposed the structures, r²SCAN+rVV10 converged them, and any other method is a single point on those. This sort of step missed our check against measurements. Against 6 measured barriers to the desorption of H₂ from Si, Ge and diamond, and of HCl and HBr from Ge, with zero-point terms added and the lowest of our mechanisms for each, r²SCAN+rVV10 was off by 0.33 eV on average (15% of their mean size), and too high in 4. On the same structures the error was 0.34 eV (15%) in HSE06-D3(BJ), 0.43 eV (19%) in rev-vdW-DF2, 0.49 eV (21%) in RPBE. Of 8 differences over 0.3 eV between those cases, r²SCAN+rVV10 had the right sign in 8, and was off by 0.63 eV (39%) on average. Most of the references rest on desorption peaks with an assumed prefactor, and are uncertain by about 15%. The largest misses, on diamond, are each for one mechanism. RPBE has no dispersion term, so can put a state that dispersion binds, as it does a large adsorbed molecule, far too high. The methods' agreement is therefore also counted without it."}, {"for": ["at the two atoms of one dimer (Si–H and Si–H)", "with both atoms from the first of two neighbouring top atoms that aren't dimerised (SiH–H and SiH–H)", "with one atom from each of two neighbouring top atoms that aren't dimerised (SiH–H and SiH–H)"], "about": "Plane-wave PAW DFT on slabs in the DFT code, with no zero-point terms. A learned potential proposed the structures, r²SCAN+rVV10 converged them, and any other method is a single point on those. This sort of step missed our check against measurements. Against 6 measured barriers to the desorption of H₂ from Si, Ge and diamond, and of HCl and HBr from Ge, with zero-point terms added and the lowest of our mechanisms for each, r²SCAN+rVV10 was off by 0.33 eV on average (15% of their mean size), and too high in 4. On the same structures the error was 0.34 eV (15%) in HSE06-D3(BJ), 0.43 eV (19%) in rev-vdW-DF2, 0.49 eV (21%) in RPBE. Of 8 differences over 0.3 eV between those cases, r²SCAN+rVV10 had the right sign in 8, and was off by 0.63 eV (39%) on average. Most of the references rest on desorption peaks with an assumed prefactor, and are uncertain by about 15%. The largest misses, on diamond, are each for one mechanism. RPBE has no dispersion term, so can put a state that dispersion binds, as it does a large adsorbed molecule, far too high. The methods' agreement is therefore also counted without it. A value “on a cluster” is a hybrid's on the slab, corrected to the named method on a cluster that is cut from it, and so isn't independent of that hybrid's."}], "members": [{"member": "at neighbouring atoms of two dimers in one row (Si–H and Si–H)", "r²SCAN+rVV10": 2.34, "HSE06-D3(BJ)": 2.32, "rev-vdW-DF2": 2.09, "RPBE": 2.13, "ωB97M-V": 2.86}, {"member": "at the two atoms of one dimer (Si–H and Si–H)", "r²SCAN+rVV10": 2.68, "CCSD(T) on a cluster": 2.87, "HSE06-D3(BJ)": 2.64, "rev-vdW-DF2": 2.51, "RPBE": 2.53, "ωB97M-V on a cluster": 2.85}, {"member": "with both atoms from the first of two neighbouring top atoms that aren't dimerised (SiH–H and SiH–H)", "note": "Its own record lists a doubt.", "r²SCAN+rVV10": 1.97, "CCSD(T) on a cluster": 2.12, "HSE06-D3(BJ)": 1.99, "rev-vdW-DF2": 1.86, "RPBE": 1.9, "ωB97M-V": 2.05}, {"member": "with one atom from each of two neighbouring top atoms that aren't dimerised (SiH–H and SiH–H)", "r²SCAN+rVV10": 2.7, "HSE06-D3(BJ)": 2.69, "rev-vdW-DF2": 2.64, "RPBE": 2.6, "ωB97M-V": 3.13}], "agreement": {"margin": 0.03, "all methods but RPBE and CCSD(T) on a cluster and ωB97M-V on a cluster": {"on_each_member's_sign": {"agree": 4, "disagree": 0}, "on_each_pair's_order": {"agree": 5, "disagree": 0, "too_close_to_tell": 1}}, "all methods": {"on_each_member's_sign": {"agree": 4, "disagree": 0}, "on_each_pair's_order": {"agree": 5, "disagree": 0, "too_close_to_tell": 1}}, "HSE06-D3(BJ) against r²SCAN+rVV10": {"on_each_member's_sign": {"agree": 4, "disagree": 0}, "on_each_pair's_order": {"agree": 5, "disagree": 0, "too_close_to_tell": 1}, "mean_difference": -0.0125, "mean_absolute_difference_as_percent_of_the_mean_size": 0.9, "mean_absolute_difference_in_changes_between_members_as_percent_of_their_mean_size": 7.5}, "rev-vdW-DF2 against r²SCAN+rVV10": {"on_each_member's_sign": {"agree": 4, "disagree": 0}, "on_each_pair's_order": {"agree": 5, "disagree": 0, "too_close_to_tell": 1}, "mean_difference": -0.148, "mean_absolute_difference_as_percent_of_the_mean_size": 6.1, "mean_absolute_difference_in_changes_between_members_as_percent_of_their_mean_size": 24.9}, "ωB97M-V against r²SCAN+rVV10": {"on_each_member's_sign": {"agree": 3, "disagree": 0}, "on_each_pair's_order": {"agree": 3, "disagree": 0}, "mean_difference": 0.343, "mean_absolute_difference_as_percent_of_the_mean_size": 14.7, "mean_absolute_difference_in_changes_between_members_as_percent_of_their_mean_size": 60.3}, "RPBE against r²SCAN+rVV10": {"on_each_member's_sign": {"agree": 4, "disagree": 0}, "on_each_pair's_order": {"agree": 5, "disagree": 0, "too_close_to_tell": 1}, "mean_difference": -0.133, "mean_absolute_difference_as_percent_of_the_mean_size": 5.5, "mean_absolute_difference_in_changes_between_members_as_percent_of_their_mean_size": 18.6}, "CCSD(T) on a cluster against r²SCAN+rVV10": {"on_each_member's_sign": {"agree": 2, "disagree": 0}, "on_each_pair's_order": {"agree": 1, "disagree": 0}, "mean_difference": 0.17, "mean_absolute_difference_as_percent_of_the_mean_size": 7.3, "mean_absolute_difference_in_changes_between_members_as_percent_of_their_mean_size": 5.6}}}, {"quantity": "the largest rise on the whole way from the reactants to the products, any desorption included, in eV", "methods_and_checks": [{"for": ["at neighbouring atoms of two dimers in one row (Si–H and Si–H)"], "about": "Plane-wave PAW DFT on slabs in the DFT code, with no zero-point terms. A learned potential proposed the structures, r²SCAN+rVV10 converged them, and any other method is a single point on those. This sort of step missed our check against measurements. Against 6 measured barriers to the desorption of H₂ from Si, Ge and diamond, and of HCl and HBr from Ge, with zero-point terms added and the lowest of our mechanisms for each, r²SCAN+rVV10 was off by 0.33 eV on average (15% of their mean size), and too high in 4. On the same structures the error was 0.34 eV (15%) in HSE06-D3(BJ), 0.43 eV (19%) in rev-vdW-DF2, 0.49 eV (21%) in RPBE. Of 8 differences over 0.3 eV between those cases, r²SCAN+rVV10 had the right sign in 8, and was off by 0.63 eV (39%) on average. Most of the references rest on desorption peaks with an assumed prefactor, and are uncertain by about 15%. The largest misses, on diamond, are each for one mechanism. RPBE has no dispersion term, so can put a state that dispersion binds, as it does a large adsorbed molecule, far too high. The methods' agreement is therefore also counted without it."}, {"for": ["at the two atoms of one dimer (Si–H and Si–H)", "with both atoms from the first of two neighbouring top atoms that aren't dimerised (SiH–H and SiH–H)", "with one atom from each of two neighbouring top atoms that aren't dimerised (SiH–H and SiH–H)"], "about": "Plane-wave PAW DFT on slabs in the DFT code, with no zero-point terms. A learned potential proposed the structures, r²SCAN+rVV10 converged them, and any other method is a single point on those. This sort of step missed our check against measurements. Against 6 measured barriers to the desorption of H₂ from Si, Ge and diamond, and of HCl and HBr from Ge, with zero-point terms added and the lowest of our mechanisms for each, r²SCAN+rVV10 was off by 0.33 eV on average (15% of their mean size), and too high in 4. On the same structures the error was 0.34 eV (15%) in HSE06-D3(BJ), 0.43 eV (19%) in rev-vdW-DF2, 0.49 eV (21%) in RPBE. Of 8 differences over 0.3 eV between those cases, r²SCAN+rVV10 had the right sign in 8, and was off by 0.63 eV (39%) on average. Most of the references rest on desorption peaks with an assumed prefactor, and are uncertain by about 15%. The largest misses, on diamond, are each for one mechanism. RPBE has no dispersion term, so can put a state that dispersion binds, as it does a large adsorbed molecule, far too high. The methods' agreement is therefore also counted without it. A value “on a cluster” is a hybrid's on the slab, corrected to the named method on a cluster that is cut from it, and so isn't independent of that hybrid's."}], "members": [{"member": "at neighbouring atoms of two dimers in one row (Si–H and Si–H)", "r²SCAN+rVV10": 2.34, "HSE06-D3(BJ)": 2.32, "rev-vdW-DF2": 2.22, "RPBE": 2.13, "ωB97M-V": 2.86}, {"member": "at the two atoms of one dimer (Si–H and Si–H)", "r²SCAN+rVV10": 2.68, "CCSD(T) on a cluster": 2.87, "HSE06-D3(BJ)": 2.64, "rev-vdW-DF2": 2.51, "RPBE": 2.53, "ωB97M-V on a cluster": 2.85}, {"member": "with both atoms from the first of two neighbouring top atoms that aren't dimerised (SiH–H and SiH–H)", "note": "Its own record lists a doubt.", "r²SCAN+rVV10": 1.97, "CCSD(T) on a cluster": 2.12, "HSE06-D3(BJ)": 1.99, "rev-vdW-DF2": 1.86, "RPBE": 1.9, "ωB97M-V": 2.05}, {"member": "with one atom from each of two neighbouring top atoms that aren't dimerised (SiH–H and SiH–H)", "r²SCAN+rVV10": 2.7, "HSE06-D3(BJ)": 2.69, "rev-vdW-DF2": 2.64, "RPBE": 2.6, "ωB97M-V": 3.13}], "agreement": {"margin": 0.03, "all methods but RPBE and CCSD(T) on a cluster and ωB97M-V on a cluster": {"on_each_member's_sign": {"agree": 4, "disagree": 0}, "on_each_pair's_order": {"agree": 5, "disagree": 0, "too_close_to_tell": 1}}, "all methods": {"on_each_member's_sign": {"agree": 4, "disagree": 0}, "on_each_pair's_order": {"agree": 5, "disagree": 0, "too_close_to_tell": 1}}, "HSE06-D3(BJ) against r²SCAN+rVV10": {"on_each_member's_sign": {"agree": 4, "disagree": 0}, "on_each_pair's_order": {"agree": 5, "disagree": 0, "too_close_to_tell": 1}, "mean_difference": -0.0125, "mean_absolute_difference_as_percent_of_the_mean_size": 0.9, "mean_absolute_difference_in_changes_between_members_as_percent_of_their_mean_size": 7.5}, "rev-vdW-DF2 against r²SCAN+rVV10": {"on_each_member's_sign": {"agree": 4, "disagree": 0}, "on_each_pair's_order": {"agree": 5, "disagree": 0, "too_close_to_tell": 1}, "mean_difference": -0.115, "mean_absolute_difference_as_percent_of_the_mean_size": 4.7, "mean_absolute_difference_in_changes_between_members_as_percent_of_their_mean_size": 13.4}, "ωB97M-V against r²SCAN+rVV10": {"on_each_member's_sign": {"agree": 3, "disagree": 0}, "on_each_pair's_order": {"agree": 3, "disagree": 0}, "mean_difference": 0.343, "mean_absolute_difference_as_percent_of_the_mean_size": 14.7, "mean_absolute_difference_in_changes_between_members_as_percent_of_their_mean_size": 60.3}, "RPBE against r²SCAN+rVV10": {"on_each_member's_sign": {"agree": 4, "disagree": 0}, "on_each_pair's_order": {"agree": 5, "disagree": 0, "too_close_to_tell": 1}, "mean_difference": -0.133, "mean_absolute_difference_as_percent_of_the_mean_size": 5.5, "mean_absolute_difference_in_changes_between_members_as_percent_of_their_mean_size": 18.6}, "CCSD(T) on a cluster against r²SCAN+rVV10": {"on_each_member's_sign": {"agree": 2, "disagree": 0}, "on_each_pair's_order": {"agree": 1, "disagree": 0}, "mean_difference": 0.17, "mean_absolute_difference_as_percent_of_the_mean_size": 7.3, "mean_absolute_difference_in_changes_between_members_as_percent_of_their_mean_size": 5.6}}}, {"quantity": "the reaction energy, in eV", "methods_and_checks": [{"for": ["at neighbouring atoms of two dimers in one row (Si–H and Si–H)"], "about": "Plane-wave PAW DFT on slabs in the DFT code, with no zero-point terms. A learned potential proposed the structures, r²SCAN+rVV10 converged them, and any other method is a single point on those. This sort of step missed our check against measurements. Against 6 measured barriers to the desorption of H₂ from Si, Ge and diamond, and of HCl and HBr from Ge, with zero-point terms added and the lowest of our mechanisms for each, r²SCAN+rVV10 was off by 0.33 eV on average (15% of their mean size), and too high in 4. On the same structures the error was 0.34 eV (15%) in HSE06-D3(BJ), 0.43 eV (19%) in rev-vdW-DF2, 0.49 eV (21%) in RPBE. Of 8 differences over 0.3 eV between those cases, r²SCAN+rVV10 had the right sign in 8, and was off by 0.63 eV (39%) on average. Most of the references rest on desorption peaks with an assumed prefactor, and are uncertain by about 15%. The largest misses, on diamond, are each for one mechanism. RPBE has no dispersion term, so can put a state that dispersion binds, as it does a large adsorbed molecule, far too high. The methods' agreement is therefore also counted without it."}, {"for": ["at the two atoms of one dimer (Si–H and Si–H)", "with both atoms from the first of two neighbouring top atoms that aren't dimerised (SiH–H and SiH–H)", "with one atom from each of two neighbouring top atoms that aren't dimerised (SiH–H and SiH–H)"], "about": "Plane-wave PAW DFT on slabs in the DFT code, with no zero-point terms. A learned potential proposed the structures, r²SCAN+rVV10 converged them, and any other method is a single point on those. This sort of step missed our check against measurements. Against 6 measured barriers to the desorption of H₂ from Si, Ge and diamond, and of HCl and HBr from Ge, with zero-point terms added and the lowest of our mechanisms for each, r²SCAN+rVV10 was off by 0.33 eV on average (15% of their mean size), and too high in 4. On the same structures the error was 0.34 eV (15%) in HSE06-D3(BJ), 0.43 eV (19%) in rev-vdW-DF2, 0.49 eV (21%) in RPBE. Of 8 differences over 0.3 eV between those cases, r²SCAN+rVV10 had the right sign in 8, and was off by 0.63 eV (39%) on average. Most of the references rest on desorption peaks with an assumed prefactor, and are uncertain by about 15%. The largest misses, on diamond, are each for one mechanism. RPBE has no dispersion term, so can put a state that dispersion binds, as it does a large adsorbed molecule, far too high. The methods' agreement is therefore also counted without it. A value “on a cluster” is a hybrid's on the slab, corrected to the named method on a cluster that is cut from it, and so isn't independent of that hybrid's."}], "members": [{"member": "at neighbouring atoms of two dimers in one row (Si–H and Si–H)", "r²SCAN+rVV10": 2.29, "HSE06-D3(BJ)": 2.31, "rev-vdW-DF2": 2.22, "RPBE": 2.07, "ωB97M-V": 2.69}, {"member": "at the two atoms of one dimer (Si–H and Si–H)", "r²SCAN+rVV10": 2.21, "CCSD(T) on a cluster": 2.16, "HSE06-D3(BJ)": 2.18, "rev-vdW-DF2": 1.96, "RPBE": 1.86, "ωB97M-V on a cluster": 2.3}, {"member": "with both atoms from the first of two neighbouring top atoms that aren't dimerised (SiH–H and SiH–H)", "note": "Its own record lists a doubt.", "r²SCAN+rVV10": 1.79, "CCSD(T) on a cluster": 1.95, "HSE06-D3(BJ)": 1.79, "rev-vdW-DF2": 1.56, "RPBE": 1.39, "ωB97M-V": 1.94}, {"member": "with one atom from each of two neighbouring top atoms that aren't dimerised (SiH–H and SiH–H)", "r²SCAN+rVV10": 0.24, "CCSD(T) on a cluster": 0.3, "HSE06-D3(BJ)": 0.25, "rev-vdW-DF2": 0.19, "RPBE": -0.05, "ωB97M-V": 0.36}], "agreement": {"margin": 0.03, "all methods but RPBE and CCSD(T) on a cluster and ωB97M-V on a cluster": {"on_each_member's_sign": {"agree": 4, "disagree": 0}, "on_each_pair's_order": {"agree": 6, "disagree": 0}}, "all methods": {"on_each_member's_sign": {"agree": 3, "disagree": 1}, "on_each_pair's_order": {"agree": 6, "disagree": 0}}, "HSE06-D3(BJ) against r²SCAN+rVV10": {"on_each_member's_sign": {"agree": 4, "disagree": 0}, "on_each_pair's_order": {"agree": 6, "disagree": 0}, "mean_difference": 0.0, "mean_absolute_difference_as_percent_of_the_mean_size": 0.9, "mean_absolute_difference_in_changes_between_members_as_percent_of_their_mean_size": 2.4}, "rev-vdW-DF2 against r²SCAN+rVV10": {"on_each_member's_sign": {"agree": 4, "disagree": 0}, "on_each_pair's_order": {"agree": 6, "disagree": 0}, "mean_difference": -0.15, "mean_absolute_difference_as_percent_of_the_mean_size": 9.2, "mean_absolute_difference_in_changes_between_members_as_percent_of_their_mean_size": 11.6}, "ωB97M-V against r²SCAN+rVV10": {"on_each_member's_sign": {"agree": 3, "disagree": 0}, "on_each_pair's_order": {"agree": 3, "disagree": 0}, "mean_difference": 0.223, "mean_absolute_difference_as_percent_of_the_mean_size": 15.5, "mean_absolute_difference_in_changes_between_members_as_percent_of_their_mean_size": 13.7}, "RPBE against r²SCAN+rVV10": {"on_each_member's_sign": {"agree": 3, "disagree": 1}, "on_each_pair's_order": {"agree": 6, "disagree": 0}, "mean_difference": -0.315, "mean_absolute_difference_as_percent_of_the_mean_size": 19.3, "mean_absolute_difference_in_changes_between_members_as_percent_of_their_mean_size": 9.1}, "CCSD(T) on a cluster against r²SCAN+rVV10": {"on_each_member's_sign": {"agree": 3, "disagree": 0}, "on_each_pair's_order": {"agree": 3, "disagree": 0}, "mean_difference": 0.0567, "mean_absolute_difference_as_percent_of_the_mean_size": 6.4, "mean_absolute_difference_in_changes_between_members_as_percent_of_their_mean_size": 10.7}}}]}